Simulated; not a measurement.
{"formula": "C16H12K2O6", "space_group": "P2_1/c", "property": "point defect", "of": {"defect": "N on O's site", "site": ["O", "4e", 0.4186, 0.2395, 0.4211]}, "method": {"name": "r²SCAN+rVV10 supercell at one k-point, searched from several starting structures in PBEsol, corrected for its size, and set against HSE06's band edges", "program": "VASP 6.6.1, with our DFT code for the band edges and the permittivity, our DFT code for the search for higher spins, and pydefect 0.10.1 for the correction", "known_error": "Twenty-four acceptors' levels were 0.26 eV from measured ones on average, and mostly too deep; formation energies were 0.5 eV off for Schottky and Frenkel pairs, nearly all in halides, and a like calculation of neutral oxygen vacancies was 0.8 eV off."}, "notes": ["The remaining notes are on the crystal's structure and ground state.", "The gap in r²SCAN+rVV10 is typically 20 to 30% too narrow, by our tests."], "caution": "Some of these results are doubtful; see the notes after them.", "structure": {"cell": {"a": 18.119, "b": 3.916, "c": 11.206, "beta": 108.36}, "sites": [["K", "4e", 0.0613, 0.1816, 0.1496], ["H", "4e", 0.1917, 0.7118, 0.2439], ["H", "4e", 0.2321, 0.1177, 0.6132], ["H", "4e", 0.3221, 0.5962, 0.7471], ["H", "4e", 0.362, 0.1891, 0.1178], ["H", "4e", 0.4356, 0.6427, 0.5472], ["H", "4e", 0.492, 0.2308, 0.1055], ["C", "4e", 0.1225, 0.7137, 0.9236], ["C", "4e", 0.2022, 0.5956, 0.9281], ["C", "4e", 0.2288, 0.6548, 0.8255], ["C", "4e", 0.2515, 0.0712, 0.5326], ["C", "4e", 0.3015, 0.5457, 0.8263], ["C", "4e", 0.3249, 0.1822, 0.5353], ["C", "4e", 0.3492, 0.1301, 0.4304], ["C", "4e", 0.4678, 0.068, 0.0228], ["O", "4e", 0.0805, 0.6559, 0.3218], ["O", "4e", 0.1012, 0.674, 0.0197], ["O", "4e", 0.4186, 0.2395, 0.4211]], "relaxed_in": "r²SCAN+rVV10", "starting_structure": "a measured one from the Crystallography Open Database"}, "values": {"host_band_gap_eV": 4.7, "stable_charges": null, "transition_levels": [{"charges": "+1/0", "above_valence_band_eV": null, "below_conduction_band_eV": null}, {"charges": "0/-1", "above_valence_band_eV": 2.66, "below_conduction_band_eV": 2.04}], "formation_energy_with_fermi_level_at_valence_band_top_eV": {"+1": null, "0": 1.18, "-1": 3.84}, "formation_energy_with_fermi_level_in_mid_gap_eV": 1.18, "growth_for_these_energies": {"chemical_potentials_from_elements_at_0_K_eV": {"N": -1.03, "O": -2.56}, "in_equilibrium_with": ["the phases into which the crystal would decompose, in its place", "elemental C", "N₂ gas at 1000 K and 1 bar", "solid CH₄ from the Materials Project", "solid H₂O from the Materials Project"]}, "unpaired_electrons": {"+1": null, "0": 1, "-1": 0}, "capture_of_a_carrier": {"charge_before": -1, "captures": "hole", "zero_phonon_line_eV": 2.66, "relaxation_energy_eV": 0.33, "mean_phonon_energy_meV": 121, "huang_rhys_factor": null, "classical_barrier_to_nonradiative_capture_eV": null, "emission_peak_if_radiative_eV": 2.33, "emission_width_at_300_K_eV": 0.48}}, "ground_state": {"method": "r²SCAN+rVV10", "program": "our DFT code", "energy_above_hull_meV_per_atom": 178, "magnetic_order": "none"}, "notes_on_the_results": {"notes": ["Charges from +1 to −1 were calculated, in a supercell of 216 atoms whose images lie 11.2 Å apart. There, at one mean-value k-point, away from Γ, VASP relaxed eleven defect structures with PBEsol, and then, with r²SCAN+rVV10, the best at each charge that the defect held. A relaxation stops, often at its first step in the second functional, once it is predicted to gain under 4 meV more in the first or 8 meV in the second, and that gain is counted. One that runs out of steps may have up to 50 meV left. The size correction (after Kumagai and Oba) uses a static permittivity of 3.1 to 4.4 by axis. Of three sites it is on the one that is lowest at a charge of −1, by 2.38 and 2.46 eV in PBEsol. Its other charges were started only there, and on another site its levels may differ.", "Aligned by the mean electrostatic potential, HSE06's valence-band top lies 0.40 eV below r²SCAN+rVV10's, and its conduction-band bottom 0.39 eV above r²SCAN+rVV10's, whose gap is 3.91 eV with the supercell's settings. Unless it is said below, a deep level stays put while those edges move, so its depth changes by that edge's shift.", "At a charge of −1, it has 2 C at 1.33 to 1.44 Å, where O had 2 C at 1.36 to 1.42 Å. At a charge of 0, with one unpaired electron and 33% of the atoms' spin on one N, it has 2 C at 1.34 to 1.44 Å, where O had 2 C at 1.36 to 1.42 Å. At a charge of +1, it has 2 C at 1.32 to 1.43 Å, where O had 2 C at 1.36 to 1.42 Å, and lies 0.3 Å off the site.", "By these energies the crystal can't form from H₂ and O₂ at 1000 K and 1 bar (−0.71 eV for H and −1.10 eV for O), so, of the growths that its competing phases allow, the one that needs the least of those gases is taken, whether or not it is the best. These energies put the crystal 178 meV per atom above its competing phases of other formulas, so it is taken as level with them, which narrows the chemical potentials' range or fixes them.", "Where a closed shell's last filled and first empty orbitals lay close in energy and were at least partly localised, our DFT code relaxed it in r²SCAN+rVV10 both without spin and as a triplet. For the charge of +1, where they lay 0.05 eV apart, the triplet puts a hole into the valence band, and so isn't counted as a state of the defect; its total energy is 0.02 eV lower than the closed shell's. With the true, wider gap the defect might hold such a triplet, so the spin at +1 is unsure in r²SCAN+rVV10. No state with opposed spins and no net moment was sought.", "At a charge of −1 the defect can capture a hole from the valence-band top, which frees 2.66 eV. The atoms then move, by 1.6 amu^½ Å in mass-weighted distance, and give 0.33 eV to phonons, so the emission peaks at 2.33 eV. Of that relaxation, 0.14 eV is the correction for the cell's size, mostly for the ions' polarisation beyond it. The motion and its forces are only those within the cell. By the forces that set off that motion, the phonons' mean energy is 121 meV. That makes the band 0.47 eV wide at half its height in the cold, and 0.48 eV at 300 K. The classical barrier to capture and the Huang–Rhys factor are too sensitive to the small forces that were left on the initial structure to be given. Any error in HSE06's gap passes into these energies. Stiff modes rule the phonons' mean energy, and far softer ones the atoms' motion, so a Huang–Rhys factor made from that energy couldn't be trusted. The hole is taken from its band's edge, though by this method it first traps itself in this crystal, by 0.71 eV, which would lower the zero-phonon line by as much. In our tests in GaN, this method's emission peaks were 0.15 to 0.9 eV too low.", "This method gives each carrier all of its band edge's move from r²SCAN to HSE06, or none of it, though a carrier may really take a part. Carriers that several atoms near the defect share are given none, which may leave the calculated state too low at a charge of +1. So the energy at a charge of +1 turns on that, and isn't settled. That leaves the list of stable charges and the level (+1/0) unsettled.", "With the Fermi level less than 0.86 eV below the conduction-band bottom its energy is below zero, so it would form until it had pushed the Fermi level back. No growth is in equilibrium with so unstable a crystal. Its own atoms' chemical potentials are on average 0.18 eV higher than those that are used, and one element's may be many times that, which would shift the formation energies, but not the levels.", "By this method, the last hole at a charge of +1 is bound hardly more deeply, if at all, than one that traps itself in the perfect crystal, which gains 0.71 eV with its self-interaction avoided. So it may belong or pass to the host, and that charge may not be stable. Only the nearest neighbours are listed, so longer bonds may be left out. HSE06 often makes so wide a gap too narrow, by a few tenths of an eV or, in the widest, by over 2 eV, so levels may lie further from one edge or both than is given, and one just inside the true gap may be missed. The edges' error also passes into the formation energies of charged states, and of those with a shallow or localised carrier.", "With two or more holes, this defect may have a lower structure than the search found, since the atoms around it can then bond or move in more ways than were tried. So the values that this is likeliest to change aren't given, and the others are for the structures that were found."]}, "run_times": {"this_property": ["Our DFT code, r²SCAN single point, 2 runs (72 atoms): 9 s (18 k-points) and 20 s (60 k-points) on 16 vCPUs (AMD EPYC).", "Our DFT code, r²SCAN single point with band energies, 3 runs (72 atoms): from 15 s (18 k-points, bands at 11 k-points) to 22 s (18 k-points, bands at 37 k-points) on 16 vCPUs (AMD EPYC), summing to 52 s.", "Our DFT code, HSE06 single point with band energies (72 atoms, 10 k-points, bands at 1 k-point): 3.0 min on 32 vCPUs (AMD EPYC).", "Our DFT code, r²SCAN DFPT Γ-point phonons, permittivity and Born charges with their ground state (72 atoms, 18 k-points, further k-points of its own for the field's response): 4.6 min on 16 vCPUs (AMD EPYC).", "pydefect, finite-size charge corrections, 13 runs: 3 to 7 s each on 4 vCPUs (AMD EPYC), summing to 54 s.", "Our DFT code, r²SCAN+rVV10 relaxation of a supercell's atoms, to compare its spins (216 atoms, 1 k-point, 4 steps): 4.1 min on 4 vCPUs (Intel Xeon).", "Our DFT code, r²SCAN+rVV10 relaxation of a supercell's atoms, to compare its spins (216 atoms, 1 k-point, spin-polarised, 7 steps): 14 min on 16 vCPUs (Intel Xeon).", "Its runs, timed or not, include those on the perfect crystal, and any on an element, but not those behind its hull of competing phases."]}}